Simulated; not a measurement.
{"material": "amorphous SiO₂/largely crystalline HfO₂ with an oxide layer of 75% Te and 25% Ga", "family": "dipole layers between amorphous silica and largely crystalline hafnia", "design": {"dopant": "Ga", "codopant": "Te", "share": 75}, "added_cations_1e14_per_cm2": {"Ga": 1.81, "Te": 5.44}, "method": "Learned potentials made this structure. NEP89 quenched the two films, and PET-MAD relaxed them, and then, with every mass set to 25 u, melted the middle of the stack at 5000 K, held it at 3200 K for 4.5 ps, cooled it to 1400 K in 9 ps and then to 100 K, and relaxed it. r²SCAN at 500 eV (PAW, Γ point, dipole correction) then relaxed it for up to 12 steps, towards 0.12 eV/Å. Atoms tagged 0 stayed where the potentials put them, and those tagged 2 moved as one body. The undoped stacks' and crystalline oxides' values were calculated beforehand in the DFT code, with the same PAW files. A threshold shift is the vacuum step of a blank, which is the same stack with a layer of HfO₂, less this stack's.", "check_against_measurements": "This method missed its check: for six elements, differences between mean shifts were 0.32 V off, where 0.25 was allowed and predicting no change gives 0.44. That supports a large change's direction, and not its size. The other quantities are unchecked. No measured shift was compared for Ga. No measured shift was compared for Te.", "limits": "There is no silicon channel, gate metal or fixed charge, and the layer was put at the interface by hand. The potentials have no explicit long-range electrostatics. PET-MAD's energies favour large dipoles more than r²SCAN's do, so it probably exaggerates differences between layers. The slab's free faces can set its gap. The melt's height is fixed by an assumed volume for each oxide, which the added thickness mostly repeats.", "note": "This is one small glass. Its step scatters from glass to glass by 0.6 to 1.2 V, depending on the layer, so only the mean of many is a prediction. A state's shares are as the DFT code divides it among the atoms, and another division would give other shares.", "zero_of_the_shifts": "The blank only adds HfO₂ to HfO₂, which should shift nothing, yet its vacuum step lies 0.26 ± 0.05 V from that of the stack with no layer, for an unknown cause. So the zero of these shifts is unsure by about that much, and those from the blank were mostly more negative than the measured ones.", "threshold_shift_of_all_cells_V": {"mean": -0.64, "standard_error": 0.068, "cells": 127, "mean_from_the_stack_with_no_layer": -0.374}, "r2SCAN": {"vacuum_step_hafnia_less_silica_eV": -0.992, "slab_gap_eV": 3.259, "highest_filled_state_shares": {"O": 0.95, "Si": 0.0, "Hf": 0.05, "Ga": 0.0, "Te": 0.0}, "lowest_empty_state_shares": {"O": 0.46, "Si": 0.01, "Hf": 0.02, "Ga": 0.01, "Te": 0.51}, "threshold_shift_V": -0.557, "largest_force_left_eV_per_angstrom": 0.815, "dopants": {"Ga": {"effective_coordination_number": 4.47, "oxygen_bond_angstrom": 1.911, "share_of_its_oxygens_on_Si": 0.22, "share_of_its_oxygens_on_Hf": 0.33}, "Te": {"effective_coordination_number": 3.3, "oxygen_bond_angstrom": 1.943, "share_of_its_oxygens_on_Si": 0.17, "share_of_its_oxygens_on_Hf": 0.5}}, "Si_O_Si_bridges": 46, "oxygens_on_one_Si": 5, "O_O_bonds": 0}, "structure_from_the_learned_potentials": {"cell_angstrom": [10.5, 10.5, 30.0], "elements": "O O Si O O O O O O O Si O O O Si Si O O Si Si O O Si Si O O Si O Si Si O Si Si Si Si Si O Si Si O Si O Si O O O O O Si O O O O O O Si O O O O O O O Si O O Si O O O O O Hf O O Hf O O O O O Hf Hf Hf O Hf O O O O Hf O O O Hf O O Hf Hf O O O O O O O Hf O O O Hf Hf Hf O O O O O O O O Hf O O O Hf Hf Hf O Hf O Hf O O Hf O O O O Hf Hf Hf O O O O Ga O O Te O Ga O Te O Te O Te O Te O O O O Te O O", "tags": "01011101001011010000100101111100011100000000010100001111011111011111100021121221221111222221221111221121121221112112212122112112122221121122122111111111111111111111111", "positions_angstrom": [[8.918, 8.432, 8.512], [3.004, 10.498, 12.43], [9.775, 1.052, 7.279], [7.895, 10.235, 10.281], [9.473, 8.34, 11.216], [5.453, 0.578, 11.197], [4.837, 8.443, 8.11], [10.224, 6.562, 13.031], [6.283, 1.078, 8.726], [0.777, 1.049, 6.691], [5.764, 7.505, 11.281], [5.702, 6.305, 5.682], [0.892, 10.451, 10.851], [4.843, 6.789, 10.132], [7.134, 6.383, 6.554], [1.32, 0.018, 12.426], [3.78, 4.45, 5.427], [2.109, 9.531, 5.566], [1.842, 8.138, 6.408], [5.511, 2.351, 8.081], [5.156, 0.334, 17.154], [2.535, 3.349, 7.381], [4.111, 5.93, 6.078], [8.081, 3.748, 10.592], [6.579, 3.515, 7.858], [0.821, 9.048, 13.008], [0.527, 1.292, 10.037], [4.39, 4.822, 11.923], [9.994, 8.144, 12.733], [8.4, 8.72, 10.046], [4.159, 5.885, 7.702], [8.142, 3.76, 7.58], [2.794, 3.078, 8.95], [9.949, 2.604, 12.616], [2.92, 4.307, 11.595], [0.701, 5.303, 13.309], [8.94, 2.442, 6.979], [2.239, 0.499, 6.265], [9.228, 8.556, 6.922], [8.087, 7.658, 6.152], [5.133, 6.892, 8.545], [8.111, 5.044, 6.555], [3.501, 2.99, 6.116], [4.367, 2.756, 9.149], [4.866, 2.257, 6.606], [10.47, 2.394, 11.039], [2.849, 6.98, 5.759], [6.758, 4.692, 10.803], [3.508, 9.333, 8.44], [3.264, 0.193, 7.546], [6.653, 6.576, 8.097], [2.259, 8.384, 7.977], [7.078, 7.886, 10.455], [1.847, 5.34, 12.182], [0.194, 3.793, 13.58], [4.198, 10.058, 11.411], [0.204, 7.961, 6.464], [2.528, 4.234, 10.042], [7.452, 2.246, 10.693], [6.143, 6.526, 12.525], [4.902, 8.693, 11.981], [8.671, 1.827, 13.324], [8.663, 4.085, 9.091], [6.769, 0.879, 10.256], [3.526, 9.727, 9.984], [8.964, 3.95, 11.908], [5.984, 4.933, 12.186], [1.881, 1.832, 9.358], [2.944, 2.853, 12.461], [9.102, 10.183, 6.67], [2.8, 1.732, 5.334], [9.939, 0.973, 8.899], [10.324, 8.026, 24.24], [8.506, 2.591, 20.685], [8.114, 10.314, 16.237], [6.824, 2.779, 24.242], [6.932, 2.491, 18.577], [1.577, 4.072, 24.614], [3.324, 1.303, 22.852], [5.142, 5.172, 21.06], [10.323, 9.278, 22.656], [3.324, 2.777, 24.24], [3.383, 3.715, 20.54], [10.261, 8.932, 20.502], [7.306, 2.486, 15.846], [6.494, 9.191, 17.174], [8.574, 1.633, 24.666], [3.324, 6.554, 22.854], [6.825, 6.553, 22.854], [8.573, 9.322, 24.614], [8.575, 5.441, 23.141], [10.313, 10.373, 19.03], [10.325, 6.556, 22.85], [1.573, 1.631, 24.664], [1.534, 1.188, 19.449], [8.881, 8.633, 13.896], [5.324, 1.56, 14.092], [8.67, 1.155, 19.319], [3.324, 8.028, 24.241], [5.074, 1.631, 24.666], [1.557, 10.444, 21.031], [3.19, 10.38, 19.062], [10.324, 1.305, 22.853], [1.528, 5.661, 14.703], [8.139, 7.854, 16.644], [5.075, 6.881, 24.666], [4.886, 1.083, 19.143], [6.823, 9.277, 22.657], [10.323, 4.028, 22.66], [3.242, 2.334, 18.92], [5.046, 6.495, 19.426], [6.872, 8.999, 20.542], [6.826, 8.026, 24.241], [1.552, 7.92, 20.771], [6.436, 7.939, 18.788], [5.07, 4.072, 24.614], [8.571, 4.073, 24.616], [3.038, 1.635, 15.22], [6.824, 1.304, 22.854], [1.517, 5.175, 20.962], [8.577, 6.881, 24.666], [5.074, 0.191, 23.141], [5.113, 7.875, 20.927], [6.488, 5.074, 18.915], [3.324, 4.028, 22.656], [10.278, 3.826, 20.523], [6.869, 3.896, 20.538], [1.573, 0.192, 23.139], [8.542, 7.945, 20.578], [5.074, 5.442, 23.142], [5.074, 9.322, 24.614], [8.573, 0.192, 23.141], [6.824, 4.026, 22.658], [8.607, 5.064, 20.956], [1.749, 6.449, 19.331], [1.572, 9.322, 24.612], [6.292, 3.972, 13.441], [0.011, 7.605, 18.781], [3.324, 9.276, 22.657], [10.324, 2.777, 24.242], [3.322, 9.028, 20.57], [1.573, 5.442, 23.142], [1.573, 6.881, 24.666], [1.573, 2.659, 20.822], [0.602, 1.261, 13.139], [3.166, 9.284, 15.372], [7.17, 2.444, 14.03], [8.48, 4.465, 17.214], [5.175, 2.635, 20.53], [9.362, 9.021, 15.728], [10.027, 6.284, 16.448], [4.348, 0.277, 15.477], [5.067, 10.44, 20.86], [3.922, 2.898, 14.144], [5.114, 7.54, 16.763], [4.402, 7.901, 15.056], [10.349, 2.361, 18.97], [9.069, 6.318, 18.203], [6.972, 10.39, 18.919], [0.953, 4.994, 16.41], [2.1, 6.163, 17.232], [8.569, 10.466, 20.979], [3.389, 7.655, 19.066], [0.034, 5.075, 18.817], [6.744, 3.781, 17.119], [3.437, 5.139, 19.181], [5.718, 9.318, 15.026]]}, "structure_after_r2SCAN": {"cell_angstrom": [10.5, 10.5, 30.0], "elements": "O O Si O O O O O O O Si O O O Si Si O O Si Si O O Si Si O O Si O Si Si O Si Si Si Si Si O Si Si O Si O Si O O O O O Si O O O O O O Si O O O O O O O Si O O Si O O O O O Hf O O Hf O O O O O Hf Hf Hf O Hf O O O O Hf O O O Hf O O Hf Hf O O O O O O O Hf O O O Hf Hf Hf O O O O O O O O Hf O O O Hf Hf Hf O Hf O Hf O O Hf O O O O Hf Hf Hf O O O O Ga O O Te O Ga O Te O Te O Te O Te O O O O Te O O", "tags": "01011101001011010000100101111100011100000000010100001111011111011111100021121221221111222221221111221121121221112112212122112112122221121122122111111111111111111111111", "positions_angstrom": [[8.918, 8.432, 8.512], [3.034, 10.54, 12.438], [9.775, 1.052, 7.279], [7.894, 10.261, 10.276], [9.589, 8.402, 11.069], [5.452, 0.616, 11.199], [4.837, 8.443, 8.11], [10.093, 6.679, 12.958], [6.283, 1.078, 8.726], [0.777, 1.049, 6.691], [5.796, 7.539, 11.28], [5.702, 6.305, 5.682], [0.906, 10.492, 10.853], [4.876, 6.812, 10.132], [7.134, 6.383, 6.554], [1.362, 0.054, 12.415], [3.78, 4.45, 5.427], [2.109, 9.531, 5.566], [1.842, 8.138, 6.408], [5.511, 2.351, 8.081], [5.156, 1.075, 16.986], [2.535, 3.349, 7.381], [4.111, 5.93, 6.078], [8.039, 3.762, 10.575], [6.579, 3.515, 7.858], [0.878, 9.068, 12.99], [0.518, 1.324, 10.04], [4.372, 4.984, 11.936], [10.002, 8.263, 12.615], [8.409, 8.753, 10.018], [4.159, 5.885, 7.702], [8.142, 3.76, 7.58], [2.794, 3.078, 8.95], [9.952, 2.735, 12.603], [2.91, 4.463, 11.558], [0.654, 5.465, 13.187], [8.94, 2.442, 6.979], [2.239, 0.499, 6.265], [9.228, 8.556, 6.922], [8.087, 7.658, 6.152], [5.133, 6.892, 8.545], [8.111, 5.044, 6.555], [3.501, 2.99, 6.116], [4.367, 2.756, 9.149], [4.866, 2.257, 6.606], [10.477, 2.428, 11.056], [2.849, 6.98, 5.759], [6.708, 4.685, 10.753], [3.508, 9.333, 8.44], [3.264, 0.193, 7.546], [6.653, 6.576, 8.097], [2.259, 8.384, 7.977], [7.115, 7.909, 10.456], [1.788, 5.514, 12.045], [0.247, 3.925, 13.49], [4.217, 10.072, 11.406], [0.204, 7.961, 6.464], [2.548, 4.267, 10.006], [7.474, 2.247, 10.708], [6.229, 6.559, 12.498], [4.925, 8.718, 11.956], [8.748, 1.932, 13.436], [8.663, 4.085, 9.091], [6.763, 0.9, 10.261], [3.526, 9.751, 9.981], [8.932, 3.986, 11.886], [5.989, 4.984, 12.164], [1.878, 1.848, 9.371], [2.94, 3.058, 12.487], [9.102, 10.183, 6.67], [2.8, 1.732, 5.334], [9.939, 0.973, 8.899], [10.403, 9.068, 23.895], [8.559, 3.627, 20.341], [7.335, 11.064, 15.104], [6.902, 3.82, 23.897], [6.882, 3.419, 18.34], [1.655, 5.113, 24.269], [3.402, 2.345, 22.508], [5.204, 6.212, 20.7], [10.401, 10.319, 22.311], [3.402, 3.819, 23.895], [3.445, 4.757, 20.215], [10.37, 10.018, 20.182], [7.628, 3.14, 15.833], [6.432, 9.959, 16.81], [8.653, 2.674, 24.322], [3.402, 7.596, 22.51], [6.904, 7.595, 22.509], [8.651, 10.363, 24.269], [8.653, 6.482, 22.797], [10.395, 11.438, 18.686], [10.403, 7.597, 22.506], [1.651, 2.672, 24.32], [1.596, 2.247, 19.128], [8.81, 9.022, 13.537], [5.231, 1.86, 14.206], [8.735, 2.172, 18.983], [3.403, 9.069, 23.896], [5.152, 2.673, 24.321], [1.597, 11.487, 20.694], [3.238, 11.442, 18.774], [10.402, 2.346, 22.509], [1.496, 5.944, 14.527], [8.425, 9.188, 16.356], [5.153, 7.923, 24.321], [4.956, 2.145, 18.833], [6.902, 10.318, 22.313], [10.402, 5.07, 22.315], [3.328, 3.387, 18.574], [5.113, 7.487, 19.007], [6.996, 10.007, 20.169], [6.904, 9.068, 23.896], [1.633, 8.965, 20.466], [6.634, 8.848, 18.464], [5.148, 5.113, 24.27], [8.649, 5.115, 24.271], [2.867, 2.116, 15.18], [6.903, 2.346, 22.51], [1.58, 6.23, 20.64], [8.655, 7.922, 24.322], [5.152, 1.232, 22.796], [5.211, 8.924, 20.517], [6.481, 5.98, 18.508], [3.402, 5.069, 22.311], [10.309, 4.875, 20.19], [6.906, 4.901, 20.198], [1.651, 1.233, 22.794], [8.681, 8.982, 20.246], [5.152, 6.483, 22.797], [5.152, 10.363, 24.27], [8.651, 1.234, 22.796], [6.902, 5.068, 22.313], [8.664, 6.103, 20.596], [1.818, 7.507, 19.059], [1.65, 10.363, 24.267], [6.311, 3.994, 13.383], [0.124, 8.686, 18.419], [3.402, 10.317, 22.312], [10.402, 3.819, 23.897], [3.426, 10.062, 20.232], [1.652, 6.483, 22.797], [1.651, 7.922, 24.322], [1.64, 3.711, 20.495], [0.611, 1.256, 13.164], [2.718, 9.794, 16.025], [7.158, 2.459, 14.205], [8.603, 5.361, 17.013], [5.203, 3.663, 20.274], [9.089, 10.356, 14.918], [10.138, 7.237, 16.112], [3.966, 0.682, 15.59], [5.21, 11.474, 20.478], [3.944, 3.259, 14.141], [5.07, 7.937, 16.831], [3.715, 8.267, 15.525], [10.412, 3.429, 18.648], [9.188, 7.509, 17.807], [7.245, 11.262, 18.426], [0.902, 5.808, 16.32], [2.19, 7.076, 16.811], [8.647, 11.506, 20.634], [3.435, 8.7, 18.737], [0.126, 6.181, 18.484], [6.923, 4.649, 16.797], [3.449, 6.173, 18.838], [5.066, 9.658, 15.074]]}, "run_times": ["melt and quench of 2 cells with the learned potential PET-MAD, 64 runs (167 atoms): 2,304 to 5,700 s each on 4 vCPUs (AMD EPYC, Intel Xeon).", "r²SCAN relaxation, 128 runs (167 atoms): 124 to 1,288 s each on 16 vCPUs (AMD EPYC, Intel Xeon).", "HSE06 single point, 3 runs (167 atoms): 437 to 602 s each on 16 vCPUs (AMD EPYC)."]}